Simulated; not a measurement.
{"material": "I4/mmm In(101) on P31c Ge₃N₄(10-10)", "family": "metals on semiconductors and insulators", "design": {"substrate": "Ge3N4", "film": "In", "fit": 1}, "method": "One abrupt interface between two stoichiometric slabs in vacuum, at 0 K, with the film strained to the substrate. Indices are on the axes of each space group's standard setting. Each crystal was relaxed beforehand in r²SCAN+rVV10 in VASP. The learned potential PET-MAD ranked its faces and endings, and with D3 chose the arrangement, and but for magnetic metals and some other magnets set the film's thinning and inner displacements and each slab's far face, which DFT holds as they are. r²SCAN+rVV10 in our DFT code (PAW, 480 eV, dipole correction) relaxed up to 6 Å on each side of the interface, and the same atoms of each slab alone, for up to three pairs of endings. The values are those of the pair with the highest work of separation less the cost of its two cuts, which is the potential's less what the bare slabs gain in DFT. Band edges are those of the unstrained bulk crystals in HSE06, plus any spin–orbit shift from r²SCAN in VASP, lined up by the atoms' potentials in each slab's middle, and followed to the interface along any field there.", "check_against_measurements": {"summary": "The barriers were compared with published measurements on 249 pairs, whatever face was measured and with a pair's two barriers related by its measured gap, and were 0.45 eV off for electrons and 0.53 for holes (root mean square), with the largest misses on wide gaps. Their differences between two substrates under one metal beat predicting none, though for electrons only narrowly without the gaps of over 5 eV, but those between two metals on one substrate didn't: they were 0.44 eV off against 0.38, though 70% of those measured at 0.2 eV or more had the right sign. The works were compared with those of 62 pairs, mostly from liquid drops on ceramics or glass and then raised by 28% (the median by which the solid metals' calculated surface energies exceed their liquids' measured surface tensions), and were 0.76 J/m² too high on average, most of all on nitrides, SiC and diamond, and their differences were worse than predicting none (1.04 against 0.54 J/m²). The dipole is unchecked. Where two metals' barriers were calculated to differ by 0.65 eV or more, the measured difference was typically a third of that, so a ranking of metals is the calculation's, and may not hold in real contacts. The 25 electron barriers that were calculated at 0.6 eV or less, with 1.5 eV or more for holes, were 0.5 eV too low on average. About a fifth of the library was added after this comparison: most of its magnets, ordered alloys and semimetals, every crystal of over 24 atoms, and those with Pr, Nd or a noble gas. Eleven electron barriers with those metals, seven of them Cr's, were then 0.77 eV off, or 0.43 without Cr on BN, which was 2.2 eV too low. Three more were stopped unfinished.", "properties": {"electron barrier": {"bar": "missed, with an error in a change of substrate of 0.63 eV, against a bar of 0.40 and 1.31 for predicting no change", "least_change_taken_as_resolved": "0.65 eV"}, "hole barrier": {"bar": "missed, with an error in a change of substrate of 0.80 eV, against a bar of 0.40 and 1.71 for predicting no change", "least_change_taken_as_resolved": "0.8 eV"}}, "failed": {"a barrier's change between two metals on one substrate": "an error of 0.44 eV, against a bar of 0.40 and 0.38 for predicting no change", "work of separation": "an error in a change of 1.04 J/m², against a bar of 0.45 and 0.54 for predicting no change"}}, "warnings": ["Only those faces of Ge₃N₄ that have small cells were tried, so it may have one of lower energy.", "Nothing tests how far the two crystals would react in time, or whether this interface could be grown. Other faces, endings or oxygen contents can give very different values."], "caution": "Some of these results are doubtful; see the notes after them.", "substrate": {"formula": "Ge3N4", "space_group": "P31c", "face": "(10-10)", "cells_in_the_ending": 1, "outer_planes_before_relaxing": "Ge, GeN at 0.7 Å, N₄ at 1.3 Å, Ge at 1.8 Å (the cut goes through a plane of Ge₂, and leaves it partly filled, with Ge)", "on_the_relaxed_bare_face": "each element's outermost atom lies at a depth of 0.0 Å for Ge and 0.1 Å for N", "hse06_gap_eV": 3.82, "r2scan_rvv10_gap_without_spin_orbit_coupling_eV": 2.77, "spin_orbit_coupling_included": true, "bare_ionisation_energy_eV": 6.61, "bare_electron_affinity_eV": 2.78}, "film": {"formula": "In", "space_group": "I4/mmm", "face": "(101)", "cells_in_the_ending": 1, "outer_planes_before_relaxing": "In, In at 2.7 Å", "note": "The lattice lengths are the unstrained crystal's, and the bare levels the strained film's.", "bare_work_function_eV": 3.96}, "fit": "10 cells of In(101) on 2 of Ge₃N₄(10-10), with [10-1] along [0001], in 97.4 Å² and 218 atoms; the film is strained by +3.0% and −0.7% in the plane and −1.7% along its normal", "values": {"electron_barrier_eV": 2.11, "hole_barrier_eV": 1.71, "work_of_separation_J_per_m2": 1.81, "shortest_distance_across_A": 2.08, "interface_dipole_eV": -0.94}, "standard_errors": {}, "definitions": {"electron_barrier_eV": "The substrate's conduction edge less the Fermi level.", "hole_barrier_eV": "The Fermi level less the substrate's valence edge.", "work_of_separation_J_per_m2": "The energy to part the interface into two relaxed slabs, with the film still strained.", "shortest_distance_across_A": "The shortest distance between an atom of the substrate and one of the film.", "interface_dipole_eV": "How far joining raises the film's levels against the substrate's, from where a common vacuum level puts them."}, "search": ["the learned potential PET-MAD, with D3's dispersion, relaxed 32 placings, and has a work of separation of 1.78 J/m² for this one", "Ge₃N₄ ends, before relaxing and in one cell of its face, in Ge, GeN at 0.7 Å, N₄ at 1.3 Å, Ge at 1.8 Å (the cut goes through a plane of Ge₂, and leaves it partly filled, with Ge)"], "other_endings": [], "bonding": "shortest distance across 2.08 Å (In–N, the film's atom first); contacts within 1.17 times their covalent radii and 0.7 Å of both atoms' shortest: In–N 6.2 per nm² at 2.08–2.33 Å, In–Ge 5.1 per nm² at 2.69–2.92 Å", "structure": {"cell_A": [[5.936, 0.0, 0.0], [0.0, 16.415, 0.0], [0.0, 0.0, 46.08]], "symbols": "Ge Ge N N N N N Ge Ge Ge Ge N N N N N N Ge Ge Ge Ge N N N N N Ge Ge Ge Ge N N N N N Ge Ge Ge Ge N N N N N N Ge Ge Ge Ge N N N N N Ge Ge Ge Ge N N N N N Ge Ge Ge Ge N N N N N N Ge Ge Ge Ge N N N N N Ge Ge Ge Ge N N N N N Ge Ge Ge Ge N N N N N N Ge Ge Ge Ge N N N N N Ge Ge Ge Ge N N N N N Ge Ge Ge Ge N N N N N N Ge Ge Ge Ge N N N N N Ge Ge Ge Ge N N N N N Ge Ge Ge Ge N N N N N N Ge Ge Ge Ge N N N N N Ge Ge In In In In In In In In In In In In In In In In In In In In In In In In In In In In In In In In In In In In In In In In In In In In In In In In In In", "substrate_atoms": 168, "positions_from_the_learned_potential_A": [[5.86, 0.8, 6.52], [2.75, 2.47, 7.22], [1.71, 1.06, 6.67], [4.51, 1.73, 7.15], [2.25, 4.08, 6.88], [0.11, 7.28, 7.1], [3.15, 6.63, 7.49], [1.81, 7.74, 7.76], [4.75, 6.83, 8.32], [4.68, 1.7, 9.06], [2.81, 4.95, 8.34], [4.6, 5.16, 9.05], [3.07, 2.53, 9.17], [1.7, 8.21, 9.54], [4.73, 8.18, 9.57], [0.21, 2.6, 9.57], [1.56, 5.28, 9.71], [5.91, 4.37, 10.05], [1.73, 1.73, 10.12], [1.75, 6.82, 10.7], [4.73, 7.85, 11.34], [0.26, 6.89, 11.76], [3.23, 6.92, 11.78], [5.56, 4.1, 11.88], [1.62, 1.78, 11.95], [4.58, 1.23, 12.27], [5.93, 2.44, 12.56], [5.93, 5.53, 12.98], [2.97, 1.42, 13.14], [2.97, 6.54, 13.56], [1.62, 5.33, 13.85], [4.58, 5.88, 14.17], [2.6, 8.21, 14.24], [0.26, 2.81, 14.34], [3.23, 2.78, 14.36], [1.76, 3.77, 14.81], [4.73, 2.71, 15.42], [4.73, 5.83, 16.0], [2.97, 0.25, 16.03], [4.58, 1.1, 16.3], [3.23, 6.72, 16.6], [1.77, 4.1, 16.61], [4.73, 4.1, 16.61], [0.26, 6.72, 16.63], [1.62, 1.1, 16.93], [5.93, 0.25, 17.2], [1.76, 5.83, 17.22], [1.76, 2.71, 17.81], [4.73, 3.77, 18.41], [0.26, 2.78, 18.87], [3.23, 2.81, 18.89], [5.56, 0.0, 18.98], [1.62, 5.88, 19.05], [4.58, 5.33, 19.37], [5.93, 6.54, 19.66], [5.93, 1.42, 20.09], [2.97, 5.53, 20.25], [2.97, 2.44, 20.67], [1.62, 1.23, 20.96], [4.58, 1.78, 21.28], [2.6, 4.1, 21.35], [0.26, 6.92, 21.45], [3.23, 6.89, 21.47], [1.76, 7.87, 21.91], [4.73, 6.82, 22.5], [4.71, 1.75, 23.1], [2.96, 4.36, 23.14], [4.56, 5.26, 23.47], [3.2, 2.62, 23.71], [1.74, 0.02, 23.69], [4.7, 0.02, 23.69], [0.25, 2.67, 23.64], [1.64, 5.18, 24.15], [5.92, 4.35, 24.35], [1.7, 1.76, 24.27], [1.74, 6.84, 24.95], [4.81, 7.88, 25.4], [0.27, 6.92, 26.03], [3.22, 7.11, 26.06], [5.4, 4.03, 26.07], [1.5, 1.79, 26.12], [4.5, 1.2, 26.47], [5.81, 2.42, 26.85], [2.77, 0.84, 27.06], [5.86, 9.01, 6.52], [2.75, 10.67, 7.22], [1.71, 9.27, 6.67], [4.51, 9.94, 7.15], [2.25, 12.29, 6.88], [0.11, 15.49, 7.1], [3.15, 14.84, 7.49], [1.81, 15.95, 7.76], [4.75, 15.03, 8.32], [4.68, 9.91, 9.06], [2.81, 13.16, 8.34], [4.6, 13.37, 9.05], [3.07, 10.74, 9.17], [1.7, 0.0, 9.54], [4.73, 16.39, 9.57], [0.21, 10.81, 9.57], [1.56, 13.49, 9.71], [5.91, 12.58, 10.05], [1.73, 9.93, 10.12], [1.75, 15.02, 10.7], [4.73, 16.06, 11.34], [0.26, 15.09, 11.76], [3.23, 15.12, 11.78], [5.56, 12.31, 11.88], [1.62, 9.98, 11.95], [4.58, 9.43, 12.27], [5.93, 10.64, 12.56], [5.93, 13.73, 12.98], [2.97, 9.63, 13.14], [2.97, 14.75, 13.56], [1.62, 13.54, 13.85], [4.58, 14.09, 14.17], [2.6, 16.41, 14.24], [0.26, 11.02, 14.34], [3.23, 10.99, 14.36], [1.76, 11.97, 14.81], [4.73, 10.92, 15.42], [4.73, 14.04, 16.0], [2.97, 8.45, 16.03], [4.58, 9.31, 16.3], [3.23, 14.92, 16.6], [1.77, 12.31, 16.61], [4.73, 12.31, 16.61], [0.26, 14.92, 16.63], [1.62, 9.31, 16.93], [5.93, 8.45, 17.2], [1.76, 14.04, 17.22], [1.76, 10.92, 17.81], [4.73, 11.97, 18.41], [0.26, 10.99, 18.87], [3.23, 11.02, 18.89], [5.56, 8.21, 18.98], [1.62, 14.09, 19.05], [4.58, 13.54, 19.37], [5.93, 14.75, 19.66], [5.93, 9.63, 20.09], [2.97, 13.73, 20.25], [2.97, 10.64, 20.67], [1.62, 9.43, 20.96], [4.58, 9.98, 21.28], [2.6, 12.31, 21.35], [0.26, 15.12, 21.45], [3.23, 15.09, 21.47], [1.76, 16.08, 21.91], [4.73, 15.02, 22.54], [4.74, 9.98, 23.1], [2.97, 12.57, 23.15], [4.59, 13.43, 23.5], [3.22, 10.83, 23.7], [1.76, 8.2, 23.7], [4.75, 8.24, 23.64], [0.27, 10.87, 23.72], [1.66, 13.41, 24.14], [0.01, 12.56, 24.44], [1.74, 9.93, 24.29], [1.7, 15.08, 24.92], [4.73, 16.08, 25.48], [0.2, 15.09, 25.92], [3.06, 15.48, 26.15], [5.64, 12.2, 26.24], [1.59, 9.84, 26.13], [4.55, 9.43, 26.32], [5.93, 10.51, 26.87], [2.92, 9.03, 27.13], [5.36, 4.37, 39.56], [0.45, 6.01, 36.88], [4.44, 6.02, 34.3], [5.62, 4.87, 31.62], [2.24, 4.63, 29.1], [2.39, 6.01, 39.56], [3.42, 7.65, 36.88], [1.47, 7.66, 34.3], [2.6, 5.95, 31.82], [4.04, 5.27, 27.04], [5.36, 7.66, 39.56], [0.45, 9.29, 36.88], [4.44, 9.3, 34.3], [5.69, 8.0, 31.69], [0.51, 6.95, 28.24], [2.39, 9.3, 39.56], [3.42, 10.94, 36.88], [1.47, 10.94, 34.3], [2.63, 9.36, 31.73], [3.6, 7.56, 29.4], [5.36, 10.94, 39.56], [0.45, 12.58, 36.88], [4.44, 12.59, 34.3], [4.55, 12.07, 31.42], [0.17, 10.15, 29.56], [2.39, 12.58, 39.56], [3.42, 14.22, 36.88], [1.47, 14.23, 34.3], [1.54, 12.42, 31.63], [2.99, 11.34, 28.93], [5.36, 14.22, 39.56], [0.45, 15.86, 36.88], [4.44, 15.87, 34.3], [5.91, 14.69, 30.26], [0.15, 13.75, 27.58], [2.39, 15.86, 39.56], [3.42, 1.09, 36.88], [1.47, 1.1, 34.3], [3.21, 15.04, 31.68], [3.12, 14.21, 28.09], [5.36, 1.09, 39.56], [0.45, 2.73, 36.88], [4.44, 2.74, 34.3], [5.74, 0.9, 31.77], [2.19, 0.51, 29.68], [2.39, 2.73, 39.56], [3.42, 4.37, 36.88], [1.47, 4.38, 34.3], [3.08, 2.72, 31.48], [5.91, 2.79, 29.49]], "relaxed_positions_A": [[5.86, 0.8, 6.52], [2.75, 2.47, 7.22], [1.71, 1.06, 6.67], [4.51, 1.73, 7.15], [2.25, 4.08, 6.88], [0.11, 7.28, 7.1], [3.15, 6.63, 7.49], [1.81, 7.74, 7.76], [4.75, 6.83, 8.32], [4.68, 1.7, 9.06], [2.81, 4.95, 8.34], [4.6, 5.16, 9.05], [3.07, 2.53, 9.17], [1.7, 8.21, 9.54], [4.73, 8.18, 9.57], [0.21, 2.6, 9.57], [1.56, 5.28, 9.71], [5.91, 4.37, 10.05], [1.73, 1.73, 10.12], [1.75, 6.82, 10.7], [4.73, 7.85, 11.34], [0.26, 6.89, 11.76], [3.23, 6.92, 11.78], [5.56, 4.1, 11.88], [1.62, 1.78, 11.95], [4.58, 1.23, 12.27], [5.93, 2.44, 12.56], [5.93, 5.53, 12.98], [2.97, 1.42, 13.14], [2.97, 6.54, 13.56], [1.62, 5.33, 13.85], [4.58, 5.88, 14.17], [2.6, 8.21, 14.24], [0.26, 2.81, 14.34], [3.23, 2.78, 14.36], [1.76, 3.77, 14.81], [4.73, 2.71, 15.42], [4.73, 5.83, 16.0], [2.97, 0.25, 16.03], [4.58, 1.1, 16.3], [3.23, 6.72, 16.6], [1.77, 4.1, 16.61], [4.73, 4.1, 16.61], [0.26, 6.72, 16.63], [1.62, 1.1, 16.93], [5.93, 0.25, 17.2], [1.76, 5.83, 17.22], [1.76, 2.71, 17.81], [4.73, 3.77, 18.41], [0.26, 2.78, 18.87], [3.23, 2.81, 18.89], [5.56, 0.0, 18.98], [1.62, 5.88, 19.05], [4.58, 5.33, 19.37], [5.93, 6.54, 19.66], [5.93, 1.42, 20.09], [2.97, 5.53, 20.25], [2.97, 2.44, 20.67], [1.62, 1.23, 20.96], [4.58, 1.78, 21.28], [2.6, 4.1, 21.35], [0.26, 6.92, 21.45], [3.23, 6.89, 21.47], [1.76, 7.87, 21.92], [4.73, 6.82, 22.51], [4.7, 1.75, 23.11], [2.95, 4.36, 23.15], [4.55, 5.26, 23.49], [3.19, 2.63, 23.71], [1.75, 0.02, 23.7], [4.71, 0.02, 23.69], [0.24, 2.67, 23.66], [1.63, 5.18, 24.15], [5.91, 4.36, 24.37], [1.69, 1.76, 24.29], [1.74, 6.84, 24.96], [4.81, 7.88, 25.41], [0.27, 6.92, 26.03], [3.22, 7.11, 26.07], [5.42, 4.05, 26.11], [1.48, 1.76, 26.14], [4.47, 1.21, 26.45], [5.8, 2.42, 26.87], [2.76, 0.83, 27.09], [5.86, 9.01, 6.52], [2.75, 10.67, 7.22], [1.71, 9.27, 6.67], [4.51, 9.94, 7.15], [2.25, 12.29, 6.88], [0.11, 15.49, 7.1], [3.15, 14.84, 7.49], [1.81, 15.95, 7.76], [4.75, 15.03, 8.32], [4.68, 9.91, 9.06], [2.81, 13.16, 8.34], [4.6, 13.37, 9.05], [3.07, 10.74, 9.17], [1.7, 0.0, 9.54], [4.73, 16.39, 9.57], [0.21, 10.81, 9.57], [1.56, 13.49, 9.71], [5.91, 12.58, 10.05], [1.73, 9.93, 10.12], [1.75, 15.02, 10.7], [4.73, 16.06, 11.34], [0.26, 15.09, 11.76], [3.23, 15.12, 11.78], [5.56, 12.31, 11.88], [1.62, 9.98, 11.95], [4.58, 9.43, 12.27], [5.93, 10.64, 12.56], [5.93, 13.73, 12.98], [2.97, 9.63, 13.14], [2.97, 14.75, 13.56], [1.62, 13.54, 13.85], [4.58, 14.09, 14.17], [2.6, 16.41, 14.24], [0.26, 11.02, 14.34], [3.23, 10.99, 14.36], [1.76, 11.97, 14.81], [4.73, 10.92, 15.42], [4.73, 14.04, 16.0], [2.97, 8.45, 16.03], [4.58, 9.31, 16.3], [3.23, 14.92, 16.6], [1.77, 12.31, 16.61], [4.73, 12.31, 16.61], [0.26, 14.92, 16.63], [1.62, 9.31, 16.93], [5.93, 8.45, 17.2], [1.76, 14.04, 17.22], [1.76, 10.92, 17.81], [4.73, 11.97, 18.41], [0.26, 10.99, 18.87], [3.23, 11.02, 18.89], [5.56, 8.21, 18.98], [1.62, 14.09, 19.05], [4.58, 13.54, 19.37], [5.93, 14.75, 19.66], [5.93, 9.63, 20.09], [2.97, 13.73, 20.25], [2.97, 10.64, 20.67], [1.62, 9.43, 20.96], [4.58, 9.98, 21.28], [2.6, 12.31, 21.35], [0.26, 15.12, 21.45], [3.23, 15.09, 21.47], [1.76, 16.08, 21.91], [4.73, 15.02, 22.54], [4.73, 9.98, 23.11], [2.96, 12.57, 23.15], [4.57, 13.44, 23.5], [3.21, 10.83, 23.7], [1.78, 8.2, 23.71], [4.77, 8.23, 23.64], [0.26, 10.88, 23.73], [1.64, 13.42, 24.14], [-0.0, 12.57, 24.45], [1.73, 9.93, 24.3], [1.7, 15.08, 24.93], [4.72, 16.09, 25.49], [0.19, 15.08, 25.92], [3.05, 15.47, 26.17], [5.63, 12.22, 26.25], [1.57, 9.83, 26.14], [4.52, 9.44, 26.3], [5.91, 10.51, 26.87], [2.9, 9.01, 27.13], [5.42, 4.32, 39.55], [0.51, 5.96, 36.87], [4.5, 5.97, 34.29], [5.68, 4.95, 31.6], [2.19, 4.63, 29.13], [2.45, 5.96, 39.55], [3.48, 7.6, 36.87], [1.53, 7.61, 34.29], [2.65, 5.94, 31.86], [4.01, 5.25, 27.06], [5.42, 7.6, 39.55], [0.51, 9.24, 36.87], [4.5, 9.25, 34.29], [5.79, 8.03, 31.69], [0.52, 6.94, 28.22], [2.45, 9.25, 39.55], [3.48, 10.88, 36.87], [1.53, 10.89, 34.29], [2.73, 9.35, 31.76], [3.66, 7.53, 29.42], [5.42, 10.89, 39.55], [0.51, 12.53, 36.87], [4.5, 12.53, 34.29], [4.57, 12.06, 31.43], [0.13, 10.2, 29.58], [2.45, 12.53, 39.55], [3.48, 14.17, 36.87], [1.53, 14.18, 34.29], [1.56, 12.4, 31.69], [2.97, 11.25, 29.01], [5.42, 14.17, 39.55], [0.51, 15.81, 36.87], [4.5, 15.82, 34.29], [6.03, 14.66, 30.28], [0.14, 13.77, 27.59], [2.45, 15.81, 39.55], [3.48, 1.04, 36.87], [1.53, 1.04, 34.29], [3.3, 14.98, 31.63], [3.13, 14.14, 28.08], [5.42, 1.04, 39.55], [0.51, 2.68, 36.87], [4.5, 2.69, 34.29], [5.81, 0.82, 31.8], [2.27, 0.61, 29.76], [2.45, 2.68, 39.55], [3.48, 4.32, 36.87], [1.53, 4.33, 34.29], [3.32, 2.79, 31.46], [5.87, 2.77, 29.53]], "largest_force_eV_per_A": 0.038}, "notes_on_the_results": {"known_limit": "Against measurements of liquid metals on crystals with a gap, this method's works of separation did worse than predicting no change. They are those of ideal, clean faces, and can be many times the measured ones, above all on diamond, SiC and nitrides. ", "warnings": ["Alone, the slab of Ge₃N₄ has states deep in its gap, as a face that isn't fully reconstructed does. Its bare levels, the dipole and the work may therefore be far from a real surface's, and so may the line-up where the crystals hardly bond.", "The joined cell has rearranged, moving an atom of In in In by 2.9 Å, and another search could end elsewhere.", "The calculated cell of In differs in shape from its measured one by over 5%, so the fit and the strains may not be the real crystal's.", "In the joined cell, through much of the slab of In, some distances between neighbours have changed by about 0.6 Å beyond any strain, so it may no longer have the structure that is named."]}, "run_times": ["structure search with the learned potential PET-MAD and D3 (218 atoms): 811 s on 16 vCPUs (AMD EPYC).", "r²SCAN+rVV10 potentials and edges of a bulk crystal in our DFT code (28 atoms): 26 s on 16 vCPUs (AMD EPYC).", "HSE06 band edges of a bulk crystal in our DFT code (28 atoms): 16 s on 60 vCPUs (AMD EPYC).", "r²SCAN+rVV10 relaxation of a slab in our DFT code, 3 runs (50 to 218 atoms): 75 to 1,311 s each on 16 vCPUs (AMD EPYC, Intel Xeon).", "r²SCAN+rVV10 single point of a slab in our DFT code (218 atoms): 265 s on 60 vCPUs (Intel Xeon).", "r²SCAN+rVV10 single point of a slab in our DFT code, 2 runs (50 to 168 atoms): 41 to 202 s each on 16 vCPUs (AMD EPYC, Intel Xeon)."]}